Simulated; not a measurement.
{"formula": "C12H15N5O5", "space_group": "P-1", "property": "effective masses", "method": {"name": "r²SCAN+rVV10 without spin–orbit coupling or phonons, as the bare bands' conductivity masses, averaged over each edge's carriers at 300 K", "program": "The DFT code and BoltzTraP2 26.3.1"}, "notes": ["A carrier's mass is the harmonic mean over directions.", "The distance to the next band is the least at one k-point, among the states within 0.1 eV of the edge.", "A density-of-states mass gives the effective density of states at 300 K, and can lie under the conductivity mass where a band isn't parabolic.", "Coordinates of k are in the reciprocal axes of the conventional cell."], "caution": "The crystal's structure or ground state is in some doubt; see the notes after the results.", "values": {"electron_mass_mₑ": 8.0, "electron_masses_by_direction_mₑ": {"at 5° from c": 6.0, "at 15° from the normal to the ac plane": 6.4, "at 11° from the normal to the bc plane": 18}, "electron_density_of_states_mass_mₑ": 6.0, "effective_density_of_conduction_states_at_300_K_per_cm3": 3.7e+20, "conduction_bottom_at": "zone-boundary point k = (0.5, 0, 0)", "distance_to_the_next_conduction_band_eV": 0.07, "hole_mass_mₑ": 9.2, "hole_masses_by_direction_mₑ": {"at 4° from the normal to the ab plane": 5.0, "at 8° from b": 11, "at 9° from the normal to the bc plane": 25}, "hole_density_of_states_mass_mₑ": 7.7, "effective_density_of_valence_states_at_300_K_per_cm3": 5.4e+20, "valence_top_at": "zone-boundary point k = (0.5, 0.5, 0)", "distance_to_the_next_valence_band_eV": 0.04}, "structure": {"cell": {"a": 7.702, "b": 8.099, "c": 12.029, "alpha": 72.9, "beta": 79.88, "gamma": 62.84}, "sites": [["C", "2i", -0.0053, 0.4235, 0.2464], ["C", "2i", 0.0589, 0.4284, 0.6967], ["C", "2i", 0.0576, 0.7293, 0.6923], ["C", "2i", 0.1566, 0.4316, 0.5895], ["C", "2i", 0.1522, 0.732, 0.5812], ["C", "2i", 0.2038, 0.5843, 0.53], ["C", "2i", 0.2819, 0.9909, 0.9195], ["C", "2i", 0.3609, 0.1345, 0.9034], ["C", "2i", 0.3836, 0.8441, 0.8501], ["C", "2i", 0.4606, 0.2128, 0.3405], ["C", "2i", 0.4593, 0.6917, 0.224], ["C", "2i", 0.4727, 0.9499, 0.2781], ["H", "2i", -0.017, 0.6864, 0.2609], ["H", "2i", 0.0961, 0.6374, 0.0065], ["H", "2i", 0.1934, 0.3143, 0.5503], ["H", "2i", 0.1426, 0.318, 0.1047], ["H", "2i", 0.13, 0.0711, 0.8923], ["H", "2i", 0.1836, 0.853, 0.5371], ["H", "2i", 0.2758, 0.5892, 0.4442], ["H", "2i", 0.2921, 0.5266, 0.079], ["H", "2i", 0.2736, 0.9225, 1.0116], ["H", "2i", 0.303, 0.2707, 0.3571], ["H", "2i", 0.3002, 0.7525, 0.2312], ["H", "2i", 0.5058, 0.3277, 0.3071], ["H", "2i", 0.4675, 0.8793, 0.579], ["H", "2i", 0.4815, 0.4045, 0.6932], ["H", "2i", 0.4834, 0.3843, 0.8445], ["O", "2i", 0.0688, 0.0111, 0.6855], ["O", "2i", 0.0738, 0.1082, 0.1631], ["O", "2i", 0.3227, 0.231, 0.9732], ["O", "2i", 0.375, 0.6906, 0.8787], ["O", "2i", 0.3846, 0.9122, 0.3688], ["N", "2i", 0.0156, 0.8852, 0.7398], ["N", "2i", 0.0921, 0.4301, 0.1418], ["N", "2i", 0.1437, 0.5824, 0.089], ["N", "2i", 0.4771, 0.1555, 0.8047], ["N", "2i", 0.4793, 0.8972, 0.7475]], "relaxed_in": "r²SCAN+rVV10", "starting_structure": "a measured one from the Crystallography Open Database"}, "ground_state": {"method": "r²SCAN+rVV10", "program": "dft", "energy_above_hull_meV_per_atom": 290, "magnetic_order": "none"}, "notes_on_the_results": {"notes": ["The remaining notes are on the crystal's structure and ground state.", "Its volume ends 8% smaller and its cell's c ends 7% shorter than in the measured structure from which it began. The calculation leaves out thermal and zero-point expansion.", "In our tests on crystals of molecules, so narrow a gap in r²SCAN+rVV10 was typically 25 to 40% narrower than HSE06's, which may itself be too narrow."], "on_the_method": {"known_error": "We have no test on crystals of molecules or on bands as narrow as its electrons' and holes', whose masses depend strongly on the functional, and whose real carriers often hop as small polarons."}}, "run_times": {"this_property": ["r²SCAN+rVV10 single point with band energies, 5 runs (74 atoms, 18 k-points): from 17 s (bands at 46 k-points) to 89 s (bands at 320 k-points) on 16 vCPUs, summing to 4.4 min.", "BoltzTraP2, band interpolation and Boltzmann transport (74 atoms, 4 bands, 437 irreducible k-points): 3 s on 4 vCPUs (Intel Xeon).", "Together these used 71 vCPU-minutes."]}}